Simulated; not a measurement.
{"step": "SiH3CH3* → SiH2CH3* + H*", "covered_by": "Si*, 14 in the cell, or 14.4 a nm²", "face": "CsCl-type RuSi(110)", "about": "Part of a network of reactions for the thermal atomic layer deposition of RuSi on itself. The slab was cut from the crystal at rev-vdW-DF2's lattice (a = 2.931 Å), and is 6.3 Å thick, with its lowest 50% of atoms held and Ru and Si outermost. In rev-vdW-DF2 it had the lowest surface energy of 8 endings of 5 low-index faces that aren't polar, each in its smallest cell, at chemical potentials midway between those of the film's equilibria with its two neighbouring solids. In rev-vdW-DF2's tests of this slab with Cl, CO and an adatom, a finer k-mesh than the energies' moved an energy of adsorption by up to 0.03 eV (1.5%), a wider cell (where the site was the same) by 0.02 eV (1.1%), and more held layers by 0.04 eV (2.2%), where the percentages are of those energies' mean size. The film is taken to be this form of the crystal, though it may grow in another, or be amorphous.", "method": "Plane-wave PAW DFT in our DFT code. rev-vdW-DF2 made the structures and vibrations, from starts that learned potentials proposed, and r²SCAN+rVV10, optB88-vdW and RPBE are single points on those structures. optB88-vdW is close kin to rev-vdW-DF2, so their agreement shows little. RPBE has no dispersion, so it binds large fragments too weakly, to the slab and to each other. A star marks what is adsorbed. Energies are electronic, with no zero-point energy unless they say so. PET-MAD ran with D3 dispersion. The slab is Ru32Si32, with its lowest 32 atoms held, in a cell of 0.97 nm² by 27.5 Å, with a dipole correction. Its k-mesh is 2×2 shifted for structures and 3×3 for energies, which are extrapolated from a Gaussian smearing of 0.2 eV. Each energy had a search for lower electronic states. rev-vdW-DF2's also tested for a magnet, and the other methods have spin only where it found one. In a bond or a structure the slab's atoms are marked (s) and the layer's (l), and z is from the slab's highest atom under the layer alone. Atoms count as bonded within 1.22 times the sum of their covalent radii plus 0.1 Å, and hollows of different stacking aren't told apart. Wavenumbers are with the slab held still, so by the reduced mass the stretch of a bond to one of its atoms is too low, by up to about half where that atom is much the lighter. The layer is held still too, so the stretch of a heavy atom's bond to one of its light atoms can be several times too low. The layer serves as the surface. Its atoms stay near their places in the lowest arrangement found in which all touch the slab, and none of the slab's moves by over about 1.8 Å. Each energy is taken against that layer alone. Whatever the equation names is added to the whole layer. Whether such a layer would form, or last at a process's temperature, isn't tested here. Each reactant and product is at its lowest found, in a cell of its own with the whole layer. But SiH3CH3* was sought by landing the free molecule, so a lower form may lie behind a barrier. A path may pass through such a form, and the values still count from the given one.", "the_layer_alone_in_rev-vdW-DF2": {"copies_by_their_bonds": {"Si to 1 Ru and 1 Si": 10, "Si to 2 Ru and 1 Si": 4}, "contacts_of_bonding_length_between_copies": {"Si–Si": 22}}, "search": "The learned potential PET-MAD began 18 scans and 40 guesses with the bonds half made, and refined the lowest. DFT tried 2 of its lowest paths, and a lower one may exist. Moves between sites are taken to be faster than the step.", "known_errors": ["Against 15 barriers of small molecules on Ru, Rh, Ir and NiAl, derived from measurements (three are those of functionals that match molecular beams, one of them RPBE), the mean absolute error was 0.41 eV (46% of the mean size) in rev-vdW-DF2, 0.50 (55%) in r²SCAN+rVV10, 0.35 (39%) in optB88-vdW and 0.16 (18%) in RPBE. On average rev-vdW-DF2 put the 7 from the gas 0.56 eV (77%) too low, the 5 splittings on the surface 0.29 eV (31%) too low and the 3 recombinations 0.28 eV (22%) too high. In rev-vdW-DF2, 29 differences between them of over 0.2 eV (0.87 on average) were 58% off, and 86% had the right sign. So rev-vdW-DF2 missed our pass mark (0.2 eV and 25%, with differences under 50% off and 85% right in sign). RPBE met it. Trends between faces are barely tested. No measured case had a halogen, a precursor or a large ligand, or was on Mo or a silicide.", "That check is of clean faces. Among spectators only two values were checked, water's binding among O on Ru and CO's barrier to burning among O on Rh (with 0.44 of a layer, against the measured 0.5), and the mean absolute error was 0.18 eV (20% of the mean size) in rev-vdW-DF2, 0.33 (37%) in r²SCAN+rVV10, 0.18 (21%) in optB88-vdW and 0.27 (30%) in RPBE. These are too few for a pass.", "A lower arrangement may exist. A fragment that is no step's reactant has seldom had such a start.", "Of 161 random states and tops on covered faces, a search twice as long from another seed found one lower by over 0.1 eV for 29 (18%), by 1.12 eV at most, and only a higher one for 25. It found one for 1 of the 2 that had none.", "In 14 random cases with no spin in the narrower cells, VASP's r²SCAN+rVV10 gave the saddles' heights over their two ends within 0.008 eV of this program's on average (1.0% of their mean size), and 0.04 eV at worst."], "outcome": "The top is a saddle that was converged on DFT's forces, with a negative curvature along its mode. DFT relaxations from its two sides gave the structures before and after it. Those could stop at 0.05 eV/Å, so either may be a shelf and no true minimum.", "top_above_the_reactants_eV": {"covered": {"rev-vdW-DF2": 0.78, "r²SCAN+rVV10": 0.76, "optB88-vdW": 0.82, "RPBE": 0.98, "range": "0.22 eV, 26% of their mean size (0.06 eV without RPBE)"}, "clean": {"rev-vdW-DF2": 0.36, "r²SCAN+rVV10": 0.45, "optB88-vdW": 0.36, "RPBE": 0.4}}, "top_above_the_free_molecule_eV": {"covered": {"rev-vdW-DF2": 0.48, "r²SCAN+rVV10": 0.46, "optB88-vdW": 0.45, "RPBE": 1.12, "range": "0.67 eV, 107% of their mean size (0.03 eV without RPBE)", "signs": "agree"}, "clean": {"rev-vdW-DF2": -1.29, "r²SCAN+rVV10": -1.41, "optB88-vdW": -1.11, "RPBE": -0.48}}, "top_above_the_products_eV": {"covered": {"rev-vdW-DF2": 1.15, "r²SCAN+rVV10": 1.08, "optB88-vdW": 1.34, "RPBE": 1.32, "range": "0.26 eV, 21% of their mean size (0.26 eV without RPBE)"}, "clean": {"rev-vdW-DF2": 0.34, "r²SCAN+rVV10": 0.38, "optB88-vdW": 0.37, "RPBE": 0.36}}, "reaction_energy_eV": {"covered": {"rev-vdW-DF2": -0.38, "r²SCAN+rVV10": -0.31, "optB88-vdW": -0.53, "RPBE": -0.33, "range": "0.22 eV, 57% of their mean size (0.22 eV without RPBE)", "signs": "agree"}, "clean": {"rev-vdW-DF2": 0.02, "r²SCAN+rVV10": 0.06, "optB88-vdW": -0.01, "RPBE": 0.04}}, "rise_of_the_top_from_the_clean_face_eV": {"rev-vdW-DF2": 1.77, "r²SCAN+rVV10": 1.87, "optB88-vdW": 1.56, "RPBE": 1.6, "range": "0.31 eV, 18% of their mean size (0.31 eV without RPBE)", "signs": "agree"}, "rates": {"about": "By transition-state theory, at kT/h over the highest in free energy of the top and the two sides, with no tunnelling, diffusion or count of equivalent paths. Where two fragments meet, a constant is per site, and is to be multiplied by both coverages. The adsorbate's atoms vibrate harmonically on a rigid slab, with imaginary modes and those under 50 cm⁻¹ raised to that, which understates the entropy of what is loosely bound. They leave out the layer's own vibrations and the entropy of its arrangements.", "°C": [200, 300, 400], "forward": {"rev-vdW-DF2_zero_point_change_to_the_top_eV": -0.06, "rev-vdW-DF2_prefactor_over_the_top_at_300_°C_per_s": "1.9e+11", "log10_rate_constant_per_s": {"rev-vdW-DF2": [3.7, 5.0, 5.9], "r²SCAN+rVV10": [3.8, 5.1, 6.0], "optB88-vdW": [3.3, 4.6, 5.6], "RPBE": [1.5, 3.2, 4.4], "range": [2.3, 1.9, 1.6], "range_without_RPBE": [0.5, 0.5, 0.4]}}, "backward": {"rev-vdW-DF2_zero_point_change_to_the_top_eV": -0.05, "rev-vdW-DF2_prefactor_over_the_top_at_300_°C_per_s": "3.0e+12", "log10_rate_constant_per_s": {"rev-vdW-DF2": [0.7, 2.8, 4.2], "r²SCAN+rVV10": [1.5, 3.4, 4.8], "optB88-vdW": [-1.3, 1.1, 2.8], "RPBE": [-1.0, 1.4, 3.0], "range": [2.8, 2.3, 2.0], "range_without_RPBE": [2.8, 2.3, 2.0]}}, "from_the_gas": {"about": "Of an ideal gas that is trapped at every collision, and then either leaves or takes this step, on 15 sites a nm².", "collisions_per_site_and_s_at_10_Pa": [12000.0, 11000.0, 10000.0], "log10_chance_per_collision": {"rev-vdW-DF2": [-8.3, -7.4, -6.7], "r²SCAN+rVV10": [-8.2, -7.3, -6.6], "optB88-vdW": [-8.0, -7.1, -6.5], "RPBE": [-15.2, -13.0, -11.5], "range": [7.2, 5.9, 5.0], "range_without_RPBE": [0.3, 0.3, 0.2]}}}, "in_rev-vdW-DF2": {"apart": {"SiH3CH3*": "no bond to the slab", "SiH2CH3*": "Si to 1 Si", "H*": "H to 1 Si"}, "along_the_path": {"before": {"eV_against_the_top_on_the_structures_mesh": -0.8, "parting_Si5–H7_Å": 1.5, "bonded": "no bond to the slab"}, "top": {"eV_against_the_top_on_the_structures_mesh": 0.0, "parting_Si5–H7_Å": 1.67, "bonded": "Si to 1 Si; H to 1 Si"}, "after": {"eV_against_the_top_on_the_structures_mesh": -0.87, "parting_Si5–H7_Å": 3.45, "bonded": "Si to 1 Si; H to 1 Si"}}, "at_the_top": {"bonds_to_the_slab_Å": {"Si5–Si(l)": [2.8], "H7–Si(l)": [1.69]}, "own_bonds_Å": {"C1–H2": 1.1, "C1–H3": 1.1, "C1–H4": 1.1, "C1–Si5": 1.88, "Si5–H6": 1.51, "Si5–H7": 1.67, "Si5–H8": 1.51}, "bader_charge_e": -0.24, "bader_charges_e": {"C1": -0.71, "H2": 0.02, "H3": 0.01, "H4": 0.02, "Si5": 2.35, "H6": -0.65, "H7": -0.64, "H8": -0.65}, "work_function_eV": {"the_layer_alone": 4.31, "with_it": 4.16}, "wavenumbers_cm-1": "266i 56 72 113 130 171 402 443 589 656 693 761 835 841 958 1231 1385 1401 1417 2027 2063 2939 3015 3022", "structure_Å": "C1 0.00 0.00 5.43; H2 0.07 -0.40 6.45; H3 -0.50 -0.75 4.80; H4 -0.63 0.90 5.45; Si5 1.73 0.39 4.80; H6 2.45 1.29 5.77; H7 1.45 1.76 3.87; H8 2.59 -0.84 4.78; Si(l) 1.85 -0.28 2.08; Si(l) 1.35 2.52 2.37"}}, "notes": ["SiH3CH3* is bound differently on the clean face (Si to 2 Ru; H to 1 Ru (×2)), so the two faces' values are of unlike states.", "SiH3CH3* is taken as it lands from the gas, with no full bond from its Si to the slab. A form with one may be much lower, and may be the one in which it lands on another face.", "The two faces' tops are bound in unlike ways, so their difference includes a change of path.", "In RPBE the reactant lies above the free molecule at this structure, so barriers and rates from that state mean little there."], "doubts": ["Some of these results are doubtful; see the notes after them."], "notes_on_the_results": {"doubts": ["On PET-MAD 20 of 40 starts of SiH3CH3* on the clean face broke up, so it may split as it lands. Its state is only the lowest that stayed whole.", "SiH2CH3* moves an atom of the slab or the layer by 0.83 Å, so it doesn't simply lie on the face as that was cut.", "H* moves distant atoms of the slab or the layer by up to 1.03 Å, so its energy may include a change of the face itself."]}, "run_times": ["a search for a fragment's layers with the learned potential PET-MAD (84 atoms): 1,604 s on 16 vCPUs (AMD EPYC).", "anneals by molecular dynamics, and relaxations with a learned potential, and not DFT (78 atoms): 102 s on one shared H100.", "relaxations with a learned potential, and not DFT (78 atoms): 2 s on one shared H100.", "rev-vdW-DF2 relaxation of a slab in our DFT code, 5 runs (78 atoms): 53 to 188 s each on 16 vCPUs (AMD EPYC, Intel Xeon).", "rev-vdW-DF2 single point on a slab in our DFT code, with a search for lower electronic states, 4 runs (78 to 86 atoms): 35 to 413 s each on 16 vCPUs (AMD EPYC, Intel Xeon).", "a search for a fragment's poses with the learned potential PET-MAD (86 atoms): 177 s on 16 vCPUs (Intel Xeon).", "a search for a step's saddles with the learned potential PET-MAD (86 atoms): 751 s on 16 vCPUs (Intel Xeon).", "rev-vdW-DF2 search for a saddle and its ends in our DFT code, with the learned potential PET-MAD choosing the steps (86 atoms): 2,195 s on 16 vCPUs (Intel Xeon).", "r²SCAN+rVV10 single point on a slab in our DFT code, with a search for lower electronic states, 2 runs (78 to 86 atoms): 134 to 263 s each on 16 vCPUs (Intel Xeon).", "optB88-vdW single point on a slab in our DFT code, with a search for lower electronic states, 2 runs (78 to 86 atoms): 30 to 69 s each on 16 vCPUs (AMD EPYC, Intel Xeon).", "RPBE single point on a slab in our DFT code, with a search for lower electronic states, 2 runs (78 to 86 atoms): 29 to 33 s each on 16 vCPUs (AMD EPYC).", "rev-vdW-DF2 force constants of an adsorbate by finite differences in our DFT code, 2 runs (86 atoms): 238 to 440 s each on 16 vCPUs (AMD EPYC, Intel Xeon)."]}